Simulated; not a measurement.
{"formula": "Rb2LiSbF6", "space_group": "Fm-3m", "property": "refractive index and optical absorption", "method": {"name": "r²SCAN by independent particles, moved to HSE06's gap, without excitons, local fields, phonons or spin–orbit coupling", "program": "dft", "known_error": "In our tests on 54 crystals with direct gaps over 1.2 eV, it missed the refractive index measured below the gap by 3% on average, while Abbe numbers were about a quarter too high, and absorption near the edge was often only half the measured."}, "notes": ["The onsets rest on HSE06's gap, which is too narrow in such halides, and leave out excitons, which lower a real edge and so take back part of that error. In our tests on five, that gap lay from 1.5 eV under the measured edge of absorption to 0.3 above it.", "The remaining notes are on the crystal's structure and ground state.", "The gap of a halide in r²SCAN is typically 25 to 35% too narrow, by our tests.", "With spin–orbit coupling a gap in r²SCAN is usually too narrow, so it needn't be nearer the real one than the gap without."], "caution": "Some of these results are doubtful; see the notes after them.", "structure": {"cell": {"a": 8.576}, "sites": [["Rb", "8c", 0.25, 0.25, 0.25], ["Li", "4a", 0, 0, 0], ["Sb", "4b", 0.5, 0.5, 0.5], ["F", "24e", 0.2435, 0, 0]], "relaxed_in": "r²SCAN", "starting_structure": "a calculated one from the Open Quantum Materials Database"}, "values": {"refractive_index_at_long_wavelengths": 1.62, "electronic_permittivity": 2.62, "refractive_index_at_589_nm": 1.64, "abbe_number": 34, "onset_of_direct_absorption_at_1_per_μm_eV": 5.78, "onset_above_band_gap_eV": 0.34, "onset_of_direct_absorption_at_10_per_μm_eV": 5.79, "direct_absorption_at_589_nm_per_μm": 0, "efficiency_of_an_ideal_solar_cell_0.5_μm_thick_by_direct_absorption_percent": 0.0}, "ground_state": {"method": "r²SCAN", "program": "dft", "energy_above_hull_meV_per_atom": 100, "magnetic_order": "none"}, "notes_on_the_results": {"notes": ["Every transition is moved up by 0.85 eV, which makes the least direct gap 5.78 eV, as in HSE06. The band gap in HSE06 is 5.45 eV, and without phonons nothing is absorbed between the two.", "The transition across r²SCAN's least direct gap, at L, is allowed: its Kane energy 2|p|²/m is 1.60 eV, as a mean over polarisations.", "Up to 13 eV, the mean ε₂, smoothed by 0.1 eV, has peaks of 6.5 at 6.2 eV and 2.6 at 9.7 eV.", "Spin–orbit coupling, which is left out, narrows the least direct gap by 0.16 eV, and may move the onsets by as much."]}, "run_times": {"this_property": ["HSE06 single point with band energies, 2 runs (10 atoms, 3×3×3 k-mesh): 5 s (bands at 5 k-points) and 7 s (bands at 1 k-point) on 16 vCPUs (Intel Xeon).", "r²SCAN single point with independent-particle optics (10 atoms, 5×5×5 k-mesh, 73 bands, k·p interpolation between the k-points): 21 s on 4 vCPUs (Intel Xeon).", "r²SCAN single point with independent-particle optics (10 atoms, 5×5×5 k-mesh, 1 k-point for the optics, 21 empty bands): 9 s on 4 vCPUs (Intel Xeon).", "Together these used 5.2 vCPU-minutes."]}}